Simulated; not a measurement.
{"formula": "RbFeRu2O8", "space_group": "C2/m", "property": "orbital make-up of the electronic states", "method": {"name": "r²SCAN+U (U = 2.5 eV on Fe), with Löwdin's projections of the states", "program": "our DFT code", "known_error": "In our tests on eleven compounds of Cr to Ni, VASP's U, which acts on other orbitals than our DFT code's, gave the d states 1 to 9 points more of the valence edge, in one made the lowest empty state another band's, and moved the d states' centre up by up to 0.4 eV and the anion's p down by up to 0.6 in the five where those were compared, while another choice of orbitals often changes a share by 10 to 60% of itself."}, "notes": ["Our DFT code projects the states on free atoms' orbitals, made orthogonal by Löwdin's method, and our own script averages over energy, so counts and shares are approximate.", "A shell's centre is the mean energy of the middle 80% of its filled states, over all its element's atoms, and its marks are the means around their 10% and 90% points. Its count includes its share of the bonds, so a formally empty shell has one too.", "What a shell has below the lowest energy that is counted, as in the 2s bands of N, O and F, is left out, so its count can be short.", "Energies are from the valence-band top, and states are counted down to −12 eV, or −17 for Rb 4p. A shell may have gaps between its marks, so its centre is a mean and needn't be a level. Weight in a distant band can pull a mark far out, and the centre too.", "The U lowers the filled states of the shell that it acts on and raises the empty ones, so these figures depend on its size.", "The shares of the highest filled and the lowest empty state are means over any states that are degenerate with them. Those within 0.3 eV can differ, since a flatter band nearby can outweigh that state.", "The rest of the states lies in shells that aren't named, such as most elements' outer s, or in no orbital, as between the atoms. Most metals' empty p shells aren't projected on, so their neighbours' counts and shares take in part of that weight.", "These states are calculated without spin–orbit coupling, which would split Rb 4p.", "The remaining notes are on the crystal's structure and ground state.", "r²SCAN+U can choose the wrong magnetic order, or give one to a crystal that really has none."], "caution": "The crystal's structure or ground state is in some doubt; see the notes after the results.", "structure": {"cell": {"a": 8.431, "b": 5.732, "c": 8.147, "beta": 97.92}, "sites": [["Rb", "2a", 0, 0, 0], ["Fe", "2c", 0, 0, 0.5], ["Ru", "4i", 0.3892, 0, 0.7016], ["O", "4i", 0.2344, 0, 0.5299], ["O", "4i", 0.3201, 0, 0.891], ["O", "8j", -0.0038, 0.244, 0.3201]], "relaxed_in": "r²SCAN+U (U = 2.5 eV on Fe)", "starting_structure": "a calculated one from the Alexandria database"}, "values": {"filled_shells": {"Rb 4p": {"electrons_per_atom": 6.0, "centre_eV": -10.19, "lower_mark_eV": -10.3, "upper_mark_eV": -10.0}, "Fe 3d": {"electrons_per_atom": 5.7, "centre_eV": -6.57, "lower_mark_eV": -8.3, "upper_mark_eV": -2.5}, "Ru 4d": {"electrons_per_atom": 5.4, "centre_eV": -6.01, "lower_mark_eV": -7.5, "upper_mark_eV": -1.3}, "O 2p": {"electrons_per_atom": 4.8, "centre_eV": -4.3, "lower_mark_eV": -7.2, "upper_mark_eV": -2.0}}, "shares_within_0.3_eV_of_the_valence_band_top_percent": {"O 2p": 58, "Ru 4d": 36, "Fe 3d": 3, "the rest": 3}, "shares_within_0.3_eV_of_the_conduction_band_bottom_percent": {"Ru 4d": 42, "O 2p": 35, "Fe 3d": 17, "the rest": 5}, "shares_of_the_highest_filled_state_percent": {"O 2p": 63, "Ru 4d": 36, "the rest": 2}, "shares_of_the_lowest_empty_state_percent": {"Ru 4d": 54, "O 2p": 42, "the rest": 4}}, "ground_state": {"method": "r²SCAN+U", "program": "our DFT code", "energy_above_hull_meV_per_atom": 91, "magnetic_order": "antiferromagnetic", "kind_of_order_is_decided_in_this_method": false}, "notes_on_the_results": {"notes": ["The highest energy at which Rb 4p holds most of the states is −10.08 eV, and the next band begins 1.55 eV above that.", "The remaining notes are on the crystal's structure and ground state.", "The magnetic order is undecided, since the lowest states are too close to rank with confidence.", "The gap depends on the order: in r²SCAN+U and on the same k-points, another state, with a net moment of 1.0 μB per formula unit, has a gap that is 0.06 eV narrower.", "The crystal has moments on Ru, which has no U, and in our tests on such compounds the gap in r²SCAN+U was typically a third of HSE06's.", "The ground state leaves out spin–orbit coupling, which is strong on Ru, and can change or remove the moments, and with them the order and any gap."]}, "run_times": {"this_property": ["Our DFT code, r²SCAN+U single point with density of states (24 atoms, 108 k-points, 576-point k-mesh for the density of states, spin-polarised): 3.4 min on 16 vCPUs (Intel Xeon)."]}}